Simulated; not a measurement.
{"formula": "Ni2O(PO4)", "space_group": "I4_1/amd", "property": "band gap", "method": {"name": "HSE06, without phonons or spin–orbit coupling", "program": "dft", "known_error": "In our tests HSE06 and r²SCAN disagreed on which magnets are half-metals, as on Co₂MnSi and Co₂FeSi, and we have no test of one spin's gap against measurement."}, "notes": ["HSE06 exaggerates a metal's splitting of the spins, and can make a half-metal of one that really has no such gap, or no moments.", "The calculation keeps the crystal's symmetry, so it could miss a gap that needs orbitals or charges to order, or atoms to pair.", "The remaining notes are on the crystal's structure and ground state.", "r²SCAN+U can choose the wrong magnetic order, or give one to a crystal that really has none."], "caution": "The crystal's structure or ground state is in some doubt; see the notes after the results.", "values": {"band_gap_eV": 0.0, "gap_of_one_spin_eV": 4.74, "sizes_of_the_largest_moments_within_atomic_spheres_μB": {"Ni": 1.47, "O": 0.2}}, "structure": {"origin_choice": 2, "cell": {"a": 5.306, "c": 11.863}, "sites": [["Ni", "8c", 0, 0, 0], ["P", "4b", 0, 0.25, 0.375], ["O", "4a", 0, 0.75, 0.125], ["O", "16h", 0, 0.006, 0.3058]], "relaxed_in": "r²SCAN+U (U = 2.4 eV on Ni)", "starting_structure": "a calculated one from the Materials Project"}, "ground_state": {"method": "r²SCAN+U", "program": "dft", "energy_above_hull_meV_per_atom": 33, "band_gap_eV": 0.0, "magnetic_order": "ferromagnetic"}, "notes_on_the_results": {"notes": ["The valence and conduction bands overlap, by at least 0.14 eV.", "It is a half-metal in HSE06: the minority spin has a gap of 4.74 eV, with the Fermi level about 1.2 eV above the gap's lower edge.", "In r²SCAN+U it is a half-metal too.", "The remaining notes are on the crystal's structure and ground state.", "The crystal comes out as a metal with its U, which suits insulators: a U favours moments, and an order of charges or orbitals that would open a gap can be missed."]}, "run_times": {"this_property": ["HSE06 single point with band energies, 2 runs (16 atoms, 5×5×5 k-mesh, bands at 10 k-points, spin-polarised): 78 to 92 s each on 16 vCPUs (AMD EPYC).", "PBEsol+U single point, 2 runs (16 atoms, 16 k-points, spin-polarised): 7 to 10 s each on 4 vCPUs (Intel Xeon).", "PBEsol+U search for the lowest filling of the orbitals (16 atoms, 16 k-points, spin-polarised, light settings): 11 s on 4 vCPUs (Intel Xeon).", "Together these used 47 vCPU-minutes."]}}